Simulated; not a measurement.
{"formula": "CaAu2GeS4", "space_group": "I222", "property": "piezoelectric response", "method": {"name": "r²SCAN+rVV10, from the Berry phases and stresses of strained cells, the Born charges and the vibrations at Γ, at 0 K, with the response to a field in r²SCAN", "program": "dft", "known_error": "In our tests of r²SCAN on three crystals like wurtzite, d₃₃ was 2 to 20% from the measured one, and a soft crystal's coefficients, or those whose electrons' and atoms' parts largely cancel, can be much further off."}, "notes": ["The coefficients are the independent ones of one domain, in Voigt's notation, with x along a and y in the plane of a and b. e is for a held strain, and d for a free crystal. Both change sign in the inverted crystal.", "The values leave out spin–orbit coupling.", "The remaining notes are on the crystal's structure and ground state.", "The gap in r²SCAN+rVV10 is typically 20 to 30% too narrow, by our tests."], "structure": {"cell": {"a": 6.297, "b": 6.92, "c": 8.454}, "sites": [["Ca", "2a", 0, 0, 0], ["Au", "4h", 0.5, 0.2836, 0], ["Ge", "2d", 0, 0.5, 0], ["S", "8k", 0.1973, 0.3074, 0.1552]], "relaxed_in": "r²SCAN+rVV10", "starting_structure": "a calculated one from the Alexandria database"}, "values": {"largest_longitudinal_e_C_per_m2": null, "largest_longitudinal_d_pC_per_N": null, "largest_shear_d_pC_per_N": null, "size_of_hydrostatic_d_pC_per_N": null, "largest_longitudinal_g_mV_m_per_N": null, "largest_thickness_coupling_k2_percent": null, "largest_shear_thickness_coupling_k2_percent": null, "largest_clamped_film_e31f_C_per_m2": null, "largest_harvesting_figure_GPa": null, "e_C_per_m2": null, "d_pC_per_N": null}, "ground_state": {"method": "r²SCAN+rVV10", "program": "dft", "energy_above_hull_meV_per_atom": 59, "magnetic_order": "none"}, "notes_on_the_results": {"notes": ["No reliable coefficients were found. With the atoms free, the lowest eigenvalue of the elastic constants, which counts a shear's constant twice, is −11.9 GPa, and still −1.2 GPa with the vibrations and strains stiffened by their likely error, so in this method the structure is mechanically unstable. The lowest eigenvalue belongs to the strain ε₆, with x along a and y in the plane of a and b. What the strained cells gave in r²SCAN+rVV10 follows. Those numbers are for a cell that is held in this shape, and don't count as results. Elastic constants, with the atoms free and no field: C₁₁ = 84.5, C₁₂ = 13.2, C₁₃ = 28.6, C₂₂ = 60.3, C₂₃ = 17.2, C₃₃ = 33.6, C₄₄ = 3.9, C₅₅ = 14.6 and C₆₆ = −5.9 GPa. Piezoelectric stress coefficients, with x along a and y in the plane of a and b: e₁₄ = 0.47, e₂₅ = 0.10 and e₃₆ = 1.62 C/m²."]}, "run_times": {"this_property": ["r²SCAN+rVV10 finite-difference Γ-point phonons with their ground state (8 atoms, 96 k-points): 55 s on 16 vCPUs (Intel Xeon).", "r²SCAN DFPT permittivity and Born charges with their ground state (8 atoms, 96 k-points, further k-points of its own for the field's response): 37 s on 16 vCPUs (Intel Xeon).", "r²SCAN+rVV10 single point with Berry-phase polarisation, 7 runs (8 atoms, 6×6×6 k-mesh): 17 to 62 s each on 4 vCPUs, summing to 5.0 min.", "Together these used 44 vCPU-minutes."]}}